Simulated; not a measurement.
{"formula": "SbI3", "space_group": "R-3", "property": "lattice thermal conductivity", "of": {"temperature_K": 300}, "method": {"name": "the phonons' Boltzmann equation with three-phonon, four-phonon and isotope scattering, and wave-like tunnelling between branches, on forces from r²SCAN+rVV10", "program": "The DFT code, phono3py 4.13 and FourPhonon 1.3, with our own scripts for the force constants", "known_error": "In our tests near 300 K, some in PBEsol, crystals that were too anharmonic for this method or had imaginary modes came out at 0.3 to 4 times the measured value."}, "notes": ["Wavevectors q are in the reciprocal axes of the conventional cell.", "The values leave out spin–orbit coupling.", "The remaining notes are on the crystal's structure and ground state.", "The gap of a halide in r²SCAN+rVV10 is typically 25 to 35% too narrow, by our tests.", "With spin–orbit coupling a gap in r²SCAN+rVV10 is usually too narrow, so it needn't be nearer the real one than the gap without."], "caution": "Some of these results are doubtful; see the notes after them.", "structure": {"cell": {"a": 7.424, "c": 20.703}, "sites": [["Sb", "6c", 0, 0, 0.1683], ["I", "18f", 0.0058, 0.3366, 0.919]], "relaxed_in": "r²SCAN+rVV10", "starting_structure": "a measured one from the Crystallography Open Database"}, "values": {"conductivity_W_per_m_K": null}, "ground_state": {"method": "r²SCAN+rVV10", "program": "dft", "energy_above_hull_meV_per_atom": 0, "magnetic_order": "none"}, "notes_on_the_results": {"notes": ["The conductivity isn't settled, since at 300 K the calculated widths of its phonons are on average 8.6% of their frequencies, and we trust this perturbation theory only up to 8%. The fitted force constants give no imaginary phonon.", "Much of the heat would pass by tunnelling between modes, which this method overestimates in a crystal of weakly bound layers, chains or molecules. The solution itself came to 0.55 W/(m K), as a mean over directions. That and the figures below may be far off, and count as no values. In our tests, crystals that were too anharmonic mostly came out at 0.4 to 0.9 times their measured conductivities, but CuI at 4 times. The force constants were fitted to the forces in 170 randomly displaced supercells, with Born charges found by perturbation theory with r²SCAN.", "By direction, the solution came to 0.65 W/(m K) in the plane of a and b, and 0.35 along c. The lowest isn't settled, since much of it is tunnelling between modes, which this method overestimates across weakly bound layers or chains.", "The heat capacity is 0.99 MJ/(m³ K). In displacements as large as classical thermal motion's, the cubic forces are 23% of the harmonic ones. The strongest bonds set that figure, which says little of a loosely held atom. Over all the modes, most of which carry little heat, the phonons' widths are on average 8.6% of their frequencies. Four-phonon collisions make 14% of the scattering of those that carry the heat.", "Half of the heat is carried by phonons below 22 cm⁻¹, and nine tenths below 53, in a spectrum that reaches 180 and whose widest gap runs from 66 to 81. Half is carried by free paths of over 11 nm, in modes that hold 1.6% of the heat capacity. Half is carried by phonons that are faster than 1.1 km/s, and half by those that live longer than 9.0 ps. These medians follow whichever modes still carry the heat, so more scattering can raise them.", "By frequency, in steps of 20 cm⁻¹ from zero, the shares of the heat are 45, 39, 8, 1, 1 and 1%, with 5% above 120. By branch, counted from the lowest at each wavevector, the first 6 carry 24, 26, 29, 4, 2 and 2%, and the other 18 together 12%.", "These are the 8 modes with the largest shares of the heat on this mesh of 1,089 wavevectors, each with its number of equivalent wavevectors, its frequency, speed and lifetime, and their joint share: branch 3 at q = (1/11, 0, 0), ×6, 11 cm⁻¹, 2.3 km/s, 30 ps, 4.4%; branch 2 at q = (1/11, 0, 0), ×6, 7 cm⁻¹, 1.5 km/s, 50 ps, 2.9%; branch 1 at q = (1/11, 0, 0), ×6, 5 cm⁻¹, 1.0 km/s, 84 ps, 2.5%; branch 1 at q = (1/11, 0, 1/3), ×6, 9 cm⁻¹, 1.4 km/s, 36 ps, 2.0%; branch 3 at q = (0, 1/11, 1/3), ×6, 15 cm⁻¹, 2.0 km/s, 16 ps, 1.8%; branch 3 at q = (1/11, 0, 1/3), ×6, 14 cm⁻¹, 2.0 km/s, 17 ps, 1.8%; branch 1 at q = (0, 1/11, 1/3), ×6, 8 cm⁻¹, 1.3 km/s, 36 ps, 1.6%; branch 2 at q = (0, 1/11, 1/3), ×6, 10 cm⁻¹, 1.4 km/s, 31 ps, 1.6%. The modes nearest Γ also stand for the longer waves that the mesh misses, so their shares, and those of the lowest frequencies, depend on the mesh.", "It would be 14% higher without four-phonon scattering, the same with one isotope of each element, and 1% lower by relaxation times, which treat every collision as resisting the flow. Tunnelling between modes gives 23% of it, or 0.13 W/(m K), which is left out of the shares of the heat above. Our own correction for the longest sound waves, which phono3py's mesh samples poorly, gives 8% of the conductivity. In grains of 100 nm, whose walls scatter every phonon, it is 0.48 W/(m K), or 87% as much. That includes 0.13 W/(m K) of tunnelling, which was calculated again with the walls' scattering added to the modes' widths. Of the heat in those grains, tunnelling aside, half is carried below 24 cm⁻¹ and nine tenths below 59, and the lowest three branches carry 76%. Tunnelling isn't calculated again for the mean values without four-phonon scattering and with one isotope of each element, but is held at 0.13 W/(m K).", "By the fitted force constants, the lowest optical mode at Γ is 38 cm⁻¹, with 100% of its kinetic energy on I; and the lowest mode of the waves that double the cell, at q = (0, 0, 3/2), is 18 cm⁻¹, moving the atoms mostly perpendicular to c, with 70% of its kinetic energy on I and 30% on Sb. Under 40 cm⁻¹ the fit can be off by tens of cm⁻¹, and can hide a weak instability. A mode can be low because its atoms are heavy, so these shares needn't show which atom is held most loosely.", "At 300 K its phonons are strongly damped. Heat then also shifts their frequencies, which is left out, and can change the value by a third or more.", "A separate calculation of its harmonic spectrum, by frozen waves, found no imaginary mode at its own wavevectors."]}, "run_times": {"this_property": ["Drawing of randomly displaced supercells: 1 s on 4 vCPUs (AMD EPYC).", "r²SCAN+rVV10 single point, 150 runs: from 12 s (32 atoms, 2 k-points) to 36 s (32 atoms, 4 k-points) on 4 vCPUs (AMD EPYC), summing to 52 min.", "r²SCAN+rVV10 single point, 24 runs: from 7 s to 20 s (both of those: 40 atoms, 4 k-points) on 16 vCPUs (AMD EPYC), summing to 4.7 min.", "r²SCAN DFPT permittivity and Born charges with their ground state (8 atoms, 4×4×4 k-mesh, further k-points of its own for the field's response): 14 s on 16 vCPUs (AMD EPYC).", "phono3py and FourPhonon, phonon Boltzmann transport with three-phonon scattering and randomly sampled four-phonon processes, after a fit of force constants to given forces (8 atoms, 1,089 three-phonon q-points): 2.7 min on 16 vCPUs (AMD EPYC).", "Together these used 5.5 vCPU-hours."]}}